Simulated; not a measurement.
{"material": "NbPd₃ on Si(110)", "family": "metallic compounds on silicon and germanium", "design": {"semiconductor": "Si", "face": "(110)", "contact": "NbPd3"}, "name": "NbPd₃ on Si(110)", "semiconductor": "Si", "semiconductor_face": "(110)", "contact": "NbPd3", "contact_structure": "relaxed from COD 1538101", "contact_space_group": "I4/mmm", "spin": "none, so any magnetic order is left out", "terminating_element": null, "segregated_element": null, "method": "Periodic cells of alternating semiconductor and contact, each with two interfaces and its own orientation of the contact, which takes the strain. The learned potential PET-MAD chose each cell's endings and arrangement. Our DFT code then relaxed all but the semiconductor's middle in r²SCAN (PAW, 480 eV). A barrier joins r²SCAN's Fermi level to the bulk's HSE06 band edges through the electrostatic potential in that middle, with spin–orbit coupling in the valence edge. It and the interface energy are means of the cell's two interfaces. The interface energy is against the bulk semiconductor and the strained contact, whose strain energy is the learned potential's, at the chemical potentials given, which are in the middle of any range that is left free, and against the pure element for any added atoms. That with no reservoir has each cell at the potentials that favour it least, of those that the two crystals allow. A relaxation has settled once its forces are under 0.12 eV/Å and the next step promises under 0.03 eV, or once they are under 0.35 eV/Å and two steps have gained under 0.03 eV.", "check_against_measurements": {"summary": "This method failed its comparison with measurements on such contacts. Against published barriers of 12 compound contacts on Si and Ge, half of them sputtered nitrides and most with one reading, it was 0.30 eV off (root mean square). The difference between two contacts was 0.36 eV off, which is worse than the 0.26 eV of predicting none, and had the right sign in only 7 of 18 pairs that differ by 0.2 eV or more. Three of the nitrides, including the worst miss, had an amorphous layer at the interface, which the calculation lacks, but it fails without them too. SiGe and interface energies are unchecked. So these values are this method's, and aren't known to be a real contact's.", "properties": {}}, "notes": ["every interface is clean and at 0 K; the search lets the outer 3 to 4 Å of each crystal mix, which for a reactive metal can take up most or all of the contact, as that may be only 11 Å thick", "the search is short and can miss the lowest arrangement, and the barriers have no image lowering or band bending", "the k-mesh is shifted to leave out the zone's centre, so states at a band's very edge aren't sampled; a negative barrier means that the Fermi level lies in the band, and its size is rough", "VASP supplied the band edges' small steps from the k-mesh to the true extrema, and the spin–orbit shift"], "caution": "Some of these results are doubtful; see the notes after them.", "electron_barrier_eV": 0.55, "hole_barrier_eV": 0.57, "hse06_band_gap_eV": 1.12, "interface_energy_J_per_m2": -0.21, "interface_energy_with_no_reservoir_J_per_m2": 0.12, "values_are": "means over the cells", "cells_without_a_result": 0, "barrier_standard_error_eV": 0.08, "barrier_standard_error_is": "from the 0.14 eV by which such a contact's cells usually scatter", "chemical_potentials_against_the_elements_eV": {"Si": 0.0, "Nb": -0.89, "Pd": -0.3}, "cells": [{"contact_face": "(110)", "contact_strains_percent": [-1.4, -4.2], "area_angstrom2": 41.8, "formula": "Nb8Pd33Si52", "electron_barrier_eV": 0.59, "hole_barrier_eV": 0.53, "interface_energy_J_per_m2": -0.43, "rough_electron_barriers_at_the_semiconductors_upper_and_lower_faces_from_the_field_in_its_middle_eV": [0.52, 0.66], "depth_of_the_deepest_atom_whose_bonding_differs_from_the_bulks_angstrom": 3.9, "k_mesh": [6, 4, 1], "largest_force_eV_per_angstrom": 0.073, "relaxation_settled": true, "thickest_mixed_layer_angstrom": 6.1, "contact_atoms": 41, "contact_atoms_over_3.6_angstrom_from_the_semiconductors": 13, "structure_from_the_learned_potential": {"lattice_angstrom": [[0.0, 5.44, 0.0], [-7.693, 0.0, 0.0], [-0.577, 0.449, 38.369]], "species": ["Nb", "Nb", "Pd", "Pd", "Si", "Pd", "Pd", "Pd", "Pd", "Pd", "Si", "Si", "Pd", "Pd", "Si", "Pd", "Si", "Si", "Si", "Si", "Si", "Si", "Si", "Si", "Si", "Si", "Si", "Si", "Si", "Si", "Si", "Si", "Si", "Si", "Si", "Si", "Si", "Si", "Si", "Si", "Si", "Si", "Si", "Si", "Si", "Si", "Si", "Si", "Si", "Si", "Si", "Si", "Si", "Si", "Si", "Si", "Pd", "Si", "Si", "Si", "Si", "Pd", "Pd", "Pd", "Nb", "Pd", "Si", "Si", "Si", "Pd", "Pd", "Nb", "Si", "Pd", "Pd", "Pd", "Pd", "Nb", "Nb", "Pd", "Pd", "Pd", "Pd", "Pd", "Pd", "Nb", "Nb", "Pd", "Pd", "Pd", "Pd", "Pd", "Pd"], "cartesian_positions_angstrom": [[-3.532, 2.036, -15.648], [-7.39, 4.667, -15.654], [-7.243, 1.885, -15.462], [-3.555, 4.71, -15.409], [-5.364, 0.56, -14.314], [-1.568, 3.271, -14.196], [-5.65, 3.568, -13.99], [-1.532, 0.58, -14.037], [-3.752, 1.888, -12.879], [-6.878, 1.325, -12.571], [-2.548, 4.614, -12.52], [-1.4, 2.105, -12.022], [-7.685, 4.119, -11.868], [-4.766, 5.012, -11.786], [-5.527, 2.851, -11.382], [-2.975, 3.312, -10.572], [-7.667, 5.37, -9.823], [-5.789, 1.359, -9.57], [-1.888, 1.312, -9.588], [-3.843, 0.026, -9.557], [-7.68, 4.131, -7.764], [-1.882, 2.738, -7.711], [-3.851, 4.04, -7.686], [-5.796, 2.726, -7.653], [-5.773, 1.354, -5.756], [-1.911, 1.364, -5.775], [-3.84, 0.004, -5.77], [0.001, -0.004, -5.788], [-3.846, 4.08, -3.846], [0.0, 4.08, -3.846], [-1.923, 2.72, -3.846], [-5.77, 2.72, -3.846], [-1.923, 1.36, -1.923], [-5.77, 1.36, -1.923], [0.0, 0.0, -1.923], [-3.846, 0.0, -1.923], [0.0, 4.08, 0.0], [-3.846, 4.08, 0.0], [-5.77, 2.72, 0.0], [-1.923, 2.72, 0.0], [-5.77, 1.36, 1.923], [-1.923, 1.36, 1.923], [-3.846, 0.0, 1.923], [0.0, 0.0, 1.923], [-3.846, 4.08, 3.846], [0.0, 4.08, 3.846], [-1.923, 2.72, 3.846], [-5.77, 2.72, 3.846], [-1.942, 1.381, 5.797], [-5.76, 1.325, 5.753], [-0.015, 0.022, 5.777], [-3.836, -0.011, 5.766], [0.016, 4.067, 7.668], [-5.765, 2.722, 7.649], [-3.869, 4.142, 7.744], [-1.921, 2.75, 7.743], [-5.319, 0.531, 8.734], [-3.425, 0.052, 10.001], [-7.074, 4.687, 9.864], [-1.844, 1.838, 9.914], [-6.045, 2.262, 10.16], [-1.599, 4.116, 10.803], [-3.926, 2.182, 11.362], [-0.097, 1.008, 11.398], [-6.48, 3.674, 12.223], [-3.894, 4.937, 12.353], [-1.984, 3.56, 13.069], [-5.808, 1.039, 12.921], [-2.171, 1.104, 13.119], [-0.304, 5.123, 14.009], [-4.141, 2.595, 14.076], [-0.112, 2.327, 14.305], [-4.126, 4.976, 14.781], [-5.911, 1.02, 15.611], [-2.262, 1.037, 15.605], [-2.146, 3.754, 15.681], [-6.053, 3.778, 15.712], [-4.092, 2.441, 17.115], [-0.255, 5.149, 17.068], [-0.245, 2.371, 17.094], [-4.066, 5.135, 17.215], [-2.15, 1.06, 18.557], [-6.042, 3.773, 18.547], [-2.13, 3.767, 18.552], [-6.022, 1.051, 18.536], [-4.074, 5.12, 20.002], [-0.234, 2.403, 20.018], [-0.246, 5.142, 19.974], [-4.089, 2.415, 19.945], [-2.152, 3.763, 21.403], [-5.983, 1.043, 21.388], [-2.194, 1.06, 21.443], [-6.008, 3.782, 21.4]]}, "structure_relaxed_in_r2scan": {"lattice_angstrom": [[0.0, 5.44, 0.0], [-7.693, 0.0, 0.0], [-0.478, 0.439, 38.325]], "species": ["Nb", "Nb", "Pd", "Pd", "Si", "Pd", "Pd", "Pd", "Pd", "Pd", "Si", "Si", "Pd", "Pd", "Si", "Pd", "Si", "Si", "Si", "Si", "Si", "Si", "Si", "Si", "Si", "Si", "Si", "Si", "Si", "Si", "Si", "Si", "Si", "Si", "Si", "Si", "Si", "Si", "Si", "Si", "Si", "Si", "Si", "Si", "Si", "Si", "Si", "Si", "Si", "Si", "Si", "Si", "Si", "Si", "Si", "Si", "Pd", "Si", "Si", "Si", "Si", "Pd", "Pd", "Pd", "Nb", "Pd", "Si", "Si", "Si", "Pd", "Pd", "Nb", "Si", "Pd", "Pd", "Pd", "Pd", "Nb", "Nb", "Pd", "Pd", "Pd", "Pd", "Pd", "Pd", "Nb", "Nb", "Pd", "Pd", "Pd", "Pd", "Pd", "Pd"], "cartesian_positions_angstrom": [[-3.611, 2.045, -15.597], [-7.5, 4.629, -15.624], [-7.356, 1.883, -15.453], [-3.61, 4.698, -15.426], [-5.441, 0.499, -14.328], [-1.661, 3.259, -14.136], [-5.669, 3.534, -14.039], [-1.624, 0.56, -14.011], [-3.831, 1.851, -12.856], [-6.904, 1.346, -12.619], [-2.495, 4.614, -12.382], [-1.443, 2.074, -12.009], [-7.671, 4.075, -11.853], [-4.8, 4.979, -11.807], [-5.58, 2.823, -11.381], [-3.047, 3.286, -10.503], [-7.597, 5.355, -9.818], [-5.751, 1.37, -9.527], [-1.838, 1.301, -9.627], [-3.808, 0.029, -9.584], [-7.653, 4.126, -7.76], [-1.854, 2.727, -7.727], [-3.814, 4.054, -7.694], [-5.759, 2.74, -7.626], [-5.756, 1.349, -5.749], [-1.892, 1.368, -5.782], [-3.814, 0.006, -5.775], [0.015, -0.006, -5.79], [-3.846, 4.08, -3.846], [0.0, 4.08, -3.846], [-1.923, 2.72, -3.846], [-5.77, 2.72, -3.846], [-1.923, 1.36, -1.923], [-5.77, 1.36, -1.923], [0.0, 0.0, -1.923], [-3.846, 0.0, -1.923], [0.0, 4.08, 0.0], [-3.846, 4.08, 0.0], [-5.77, 2.72, 0.0], [-1.923, 2.72, 0.0], [-5.77, 1.36, 1.923], [-1.923, 1.36, 1.923], [-3.846, 0.0, 1.923], [0.0, 0.0, 1.923], [-3.846, 4.08, 3.846], [0.0, 4.08, 3.846], [-1.923, 2.72, 3.846], [-5.77, 2.72, 3.846], [-1.946, 1.391, 5.796], [-5.752, 1.336, 5.77], [-0.018, 0.04, 5.761], [-3.83, -0.02, 5.781], [0.002, 4.107, 7.669], [-5.777, 2.779, 7.649], [-3.847, 4.145, 7.776], [-1.915, 2.731, 7.764], [-5.447, 0.53, 8.604], [-3.554, 0.024, 9.95], [-7.111, 4.728, 9.891], [-1.891, 1.734, 9.911], [-6.074, 2.252, 10.126], [-1.647, 4.119, 10.708], [-3.938, 2.144, 11.287], [-0.12, 1.015, 11.411], [-6.461, 3.707, 12.176], [-3.89, 4.901, 12.35], [-1.915, 3.624, 13.003], [-5.812, 1.01, 12.89], [-2.137, 1.128, 13.119], [-0.249, 5.144, 14.075], [-4.117, 2.563, 13.995], [-0.087, 2.356, 14.278], [-4.117, 4.968, 14.748], [-5.877, 1.015, 15.588], [-2.255, 1.026, 15.59], [-2.142, 3.739, 15.638], [-6.009, 3.758, 15.688], [-4.063, 2.414, 17.113], [-0.243, 5.122, 17.02], [-0.238, 2.338, 17.072], [-4.046, 5.114, 17.201], [-2.128, 1.041, 18.545], [-6.034, 3.75, 18.52], [-2.102, 3.745, 18.524], [-6.01, 1.031, 18.523], [-4.057, 5.112, 19.961], [-0.215, 2.387, 19.987], [-0.23, 5.125, 19.968], [-4.072, 2.4, 19.915], [-2.143, 3.744, 21.374], [-5.963, 1.03, 21.383], [-2.177, 1.042, 21.414], [-5.99, 3.76, 21.372]]}}, {"contact_face": "(103)", "contact_strains_percent": [5.4, -4.4], "area_angstrom2": 83.7, "formula": "Nb15Pd54Si112", "electron_barrier_eV": 0.5, "hole_barrier_eV": 0.62, "interface_energy_J_per_m2": -0.22, "depth_of_the_deepest_atom_whose_bonding_differs_from_the_bulks_angstrom": 3.8, "k_mesh": [4, 4, 1], "largest_force_eV_per_angstrom": 0.077, "relaxation_settled": true, "thickest_mixed_layer_angstrom": 5.6, "contact_atoms": 69, "contact_atoms_over_3.6_angstrom_from_the_semiconductors": 18, "structure_from_the_learned_potential": {"lattice_angstrom": [[-7.693, 0.0, 0.0], [-3.846, -10.879, 0.0], [-0.89, -5.434, 38.296]], "species": ["Si", "Nb", "Si", "Pd", "Pd", "Pd", "Nb", "Si", "Si", "Pd", "Pd", "Si", "Si", "Pd", "Si", "Pd", "Pd", "Si", "Pd", "Pd", "Pd", "Pd", "Pd", "Si", "Pd", "Si", "Si", "Si", "Si", "Si", "Si", "Pd", "Si", "Si", "Si", "Si", "Si", "Si", "Si", "Si", "Si", "Si", "Si", "Si", "Si", "Si", "Si", "Si", "Si", "Si", "Si", "Si", "Si", "Si", "Si", "Si", "Si", "Si", "Si", "Si", "Si", "Si", "Si", "Si", "Si", "Si", "Si", "Si", "Si", "Si", "Si", "Si", "Si", "Si", "Si", "Si", "Si", "Si", "Si", "Si", "Si", "Si", "Si", "Si", "Si", "Si", "Si", "Si", "Si", "Si", "Si", "Si", "Si", "Si", "Si", "Si", "Si", "Si", "Si", "Si", "Si", "Si", "Si", "Si", "Si", "Si", "Si", "Si", "Si", "Si", "Si", "Si", "Si", "Pd", "Si", "Si", "Si", "Si", "Si", "Si", "Si", "Si", "Pd", "Pd", "Pd", "Pd", "Pd", "Si", "Si", "Pd", "Nb", "Si", "Si", "Si", "Si", "Pd", "Si", "Pd", "Si", "Nb", "Nb", "Nb", "Pd", "Pd", "Pd", "Pd", "Pd", "Pd", "Pd", "Pd", "Pd", "Nb", "Nb", "Nb", "Pd", "Pd", "Pd", "Pd", "Pd", "Pd", "Pd", "Pd", "Pd", "Nb", "Nb", "Nb", "Pd", "Pd", "Pd", "Pd", "Pd", "Pd", "Pd", "Pd", "Pd", "Nb", "Nb", "Nb", "Pd", "Pd", "Pd"], "cartesian_positions_angstrom": [[-6.068, -7.208, -16.869], [-4.951, -3.727, -16.324], [-2.762, -2.23, -15.884], [-4.399, -0.474, -15.906], [-9.487, -6.616, -15.909], [-7.666, -2.962, -15.759], [-5.569, -9.549, -15.653], [-7.05, -0.586, -15.2], [-7.751, -8.174, -15.125], [-7.04, -5.732, -15.096], [-9.963, -9.246, -15.182], [-2.637, -4.555, -14.825], [-4.05, -7.645, -14.781], [-1.521, -1.317, -14.063], [-6.23, -3.69, -13.93], [-4.515, -5.514, -13.866], [-3.972, -2.698, -13.604], [-6.867, -10.257, -13.586], [-6.185, -7.777, -13.254], [-8.654, -4.123, -13.3], [-4.064, -10.01, -13.109], [-5.245, -0.09, -13.12], [-9.856, -6.769, -13.092], [-9.958, -8.864, -11.968], [-6.359, -5.106, -11.874], [-1.882, -2.569, -11.715], [-7.958, -6.888, -11.728], [-5.856, -2.553, -11.704], [-4.09, -6.501, -11.662], [-7.72, -1.065, -11.663], [-3.835, -1.248, -11.501], [-7.536, -9.329, -11.376], [-4.98, -8.657, -11.384], [-1.911, -3.978, -9.747], [-7.758, -5.453, -9.755], [-5.795, -4.005, -9.71], [-3.839, -5.316, -9.648], [-9.638, -9.491, -9.645], [-7.651, -0.078, -9.52], [-3.884, -0.057, -9.466], [-5.728, -9.619, -9.417], [-1.908, -2.751, -7.712], [-7.68, -6.751, -7.759], [-3.826, -6.732, -7.739], [-5.792, -2.758, -7.685], [-9.606, -8.1, -7.744], [-5.751, -8.091, -7.662], [-7.684, -1.406, -7.623], [-3.85, -1.437, -7.598], [-9.617, -9.49, -5.806], [-5.766, -9.5, -5.768], [-5.764, -4.106, -5.761], [-1.916, -4.088, -5.772], [-7.692, -5.449, -5.783], [-3.835, -5.443, -5.769], [-3.851, 0.018, -5.753], [0.003, 0.015, -5.756], [-7.693, -6.8, -3.846], [-3.846, -6.8, -3.846], [-3.846, -1.36, -3.846], [-7.693, -1.36, -3.846], [-5.77, -2.72, -3.846], [-1.923, -2.72, -3.846], [-5.77, -8.159, -3.846], [-9.616, -8.159, -3.846], [-5.77, -4.08, -1.923], [-1.923, -4.08, -1.923], [-5.77, -9.519, -1.923], [-9.616, -9.519, -1.923], [-3.846, 0.0, -1.923], [0.0, 0.0, -1.923], [-3.846, -5.44, -1.923], [-7.693, -5.44, -1.923], [-3.846, -1.36, 0.0], [-7.693, -1.36, 0.0], [-3.846, -6.8, 0.0], [-7.693, -6.8, 0.0], [-5.77, -8.159, 0.0], [-9.616, -8.159, 0.0], [-1.923, -2.72, 0.0], [-5.77, -2.72, 0.0], [-5.77, -9.519, 1.923], [-9.616, -9.519, 1.923], [-1.923, -4.08, 1.923], [-5.77, -4.08, 1.923], [-3.846, -5.44, 1.923], [-7.693, -5.44, 1.923], [0.0, 0.0, 1.923], [-3.846, 0.0, 1.923], [-3.846, -6.8, 3.846], [-7.693, -6.8, 3.846], [-7.693, -1.36, 3.846], [-3.846, -1.36, 3.846], [-1.923, -2.72, 3.846], [-5.77, -2.72, 3.846], [-9.616, -8.159, 3.846], [-5.77, -8.159, 3.846], [-1.918, -4.133, 5.73], [-5.769, -4.082, 5.76], [-9.621, -9.505, 5.762], [-5.79, -9.512, 5.799], [-0.019, 0.009, 5.833], [-3.857, 0.003, 5.789], [-7.664, -5.454, 5.757], [-3.862, -5.438, 5.755], [-9.586, -8.086, 7.641], [-1.994, -2.8, 7.629], [-3.841, -1.386, 7.697], [-5.755, -2.737, 7.677], [-3.867, -6.771, 7.694], [-7.738, -1.488, 7.728], [-7.648, -6.725, 7.752], [-5.736, -8.202, 7.792], [-4.039, -10.097, 8.676], [-9.414, -9.593, 9.414], [-7.754, -5.197, 9.593], [-2.125, -4.034, 9.647], [-4.098, -5.689, 9.771], [-3.944, -0.354, 9.811], [-5.852, -3.738, 9.812], [-5.554, -8.998, 10.18], [-7.786, -1.132, 10.213], [-7.188, -7.3, 10.569], [-11.069, -9.899, 11.361], [-5.618, -1.534, 11.314], [-9.636, -6.005, 11.318], [-2.059, -0.154, 11.463], [-9.203, -8.35, 11.392], [-1.547, -2.632, 11.555], [-4.592, -7.179, 11.62], [-3.904, -3.906, 11.59], [-6.903, -3.048, 12.628], [-7.758, -6.453, 12.718], [-9.101, -10.543, 12.817], [-3.529, -1.735, 12.897], [-7.32, -8.854, 12.987], [-4.9, -9.347, 13.201], [-5.971, -5.073, 13.316], [-3.507, -5.739, 13.305], [-8.956, -4.226, 13.694], [-7.614, -0.769, 13.752], [-10.198, -8.104, 13.762], [-2.613, -0.143, 14.413], [-5.186, -7.348, 14.542], [-3.877, -3.547, 14.532], [-7.827, -6.679, 15.025], [-6.564, -3.008, 15.084], [-9.108, -10.338, 15.116], [-1.616, -2.291, 15.586], [-2.856, -5.915, 15.605], [-4.186, -9.592, 15.633], [-5.616, -5.192, 16.23], [-6.916, -8.879, 16.192], [-4.372, -1.609, 16.234], [-8.332, -4.522, 16.701], [-9.607, -8.164, 16.681], [-7.073, -0.908, 16.745], [-3.367, -3.822, 17.246], [-4.62, -7.433, 17.259], [-2.097, -0.214, 17.281], [-6.102, -3.137, 17.887], [-7.348, -6.765, 17.796], [-8.66, -10.394, 17.86], [-2.356, -6.052, 18.328], [-3.698, -9.661, 18.371], [-1.085, -2.463, 18.345], [-5.151, -5.34, 19.012], [-6.398, -8.956, 18.965], [-3.868, -1.734, 18.985], [-7.879, -4.711, 19.535], [-9.174, -8.254, 19.446], [-6.586, -1.041, 19.565], [-2.888, -4.031, 19.946], [-4.248, -7.552, 20.062], [-1.516, -0.253, 20.033], [-7.004, -6.961, 20.638], [-8.071, -10.406, 20.604], [-5.496, -3.292, 20.692], [-9.708, -6.252, 21.206], [-10.756, -9.709, 21.119], [-8.431, -2.602, 21.071]]}, "structure_relaxed_in_r2scan": {"lattice_angstrom": [[-7.693, 0.0, 0.0], [-3.846, -10.879, 0.0], [-0.768, -5.432, 38.264]], "species": ["Si", "Nb", "Si", "Pd", "Pd", "Pd", "Nb", "Si", "Si", "Pd", "Pd", "Si", "Si", "Pd", "Si", "Pd", "Pd", "Si", "Pd", "Pd", "Pd", "Pd", "Pd", "Si", "Pd", "Si", "Si", "Si", "Si", "Si", "Si", "Pd", "Si", "Si", "Si", "Si", "Si", "Si", "Si", "Si", "Si", "Si", "Si", "Si", "Si", "Si", "Si", "Si", "Si", "Si", "Si", "Si", "Si", "Si", "Si", "Si", "Si", "Si", "Si", "Si", "Si", "Si", "Si", "Si", "Si", "Si", "Si", "Si", "Si", "Si", "Si", "Si", "Si", "Si", "Si", "Si", "Si", "Si", "Si", "Si", "Si", "Si", "Si", "Si", "Si", "Si", "Si", "Si", "Si", "Si", "Si", "Si", "Si", "Si", "Si", "Si", "Si", "Si", "Si", "Si", "Si", "Si", "Si", "Si", "Si", "Si", "Si", "Si", "Si", "Si", "Si", "Si", "Si", "Pd", "Si", "Si", "Si", "Si", "Si", "Si", "Si", "Si", "Pd", "Pd", "Pd", "Pd", "Pd", "Si", "Si", "Pd", "Nb", "Si", "Si", "Si", "Si", "Pd", "Si", "Pd", "Si", "Nb", "Nb", "Nb", "Pd", "Pd", "Pd", "Pd", "Pd", "Pd", "Pd", "Pd", "Pd", "Nb", "Nb", "Nb", "Pd", "Pd", "Pd", "Pd", "Pd", "Pd", "Pd", "Pd", "Pd", "Nb", "Nb", "Nb", "Pd", "Pd", "Pd", "Pd", "Pd", "Pd", "Pd", "Pd", "Pd", "Nb", "Nb", "Nb", "Pd", "Pd", "Pd"], "cartesian_positions_angstrom": [[-6.119, -7.221, -16.923], [-5.045, -3.705, -16.262], [-2.817, -2.214, -15.941], [-4.473, -0.468, -15.985], [-9.455, -6.625, -15.949], [-7.768, -2.95, -15.778], [-5.64, -9.496, -15.595], [-7.027, -0.577, -15.207], [-7.748, -8.111, -15.131], [-7.072, -5.666, -15.096], [-9.932, -9.221, -15.115], [-2.617, -4.542, -14.832], [-4.053, -7.671, -14.766], [-1.593, -1.315, -14.128], [-6.244, -3.649, -13.939], [-4.504, -5.507, -13.89], [-3.916, -2.776, -13.528], [-6.674, -10.185, -13.396], [-6.268, -7.634, -13.226], [-8.646, -4.187, -13.285], [-3.993, -10.171, -13.09], [-5.07, -0.116, -13.183], [-9.871, -6.829, -13.147], [-9.92, -8.935, -12.055], [-6.319, -5.074, -11.855], [-1.89, -2.638, -11.704], [-8.003, -6.807, -11.722], [-5.864, -2.568, -11.714], [-4.076, -6.55, -11.692], [-7.754, -1.161, -11.595], [-3.828, -1.298, -11.486], [-7.554, -9.266, -11.314], [-4.971, -8.702, -11.479], [-1.927, -4.001, -9.731], [-7.769, -5.459, -9.734], [-5.783, -4.028, -9.695], [-3.844, -5.363, -9.659], [-9.625, -9.499, -9.667], [-7.642, -0.088, -9.524], [-3.862, -0.069, -9.481], [-5.707, -9.596, -9.453], [-1.919, -2.754, -7.714], [-7.682, -6.767, -7.753], [-3.82, -6.748, -7.736], [-5.798, -2.757, -7.69], [-9.605, -8.124, -7.756], [-5.746, -8.102, -7.675], [-7.692, -1.401, -7.619], [-3.854, -1.429, -7.605], [-9.618, -9.492, -5.806], [-5.768, -9.499, -5.772], [-5.764, -4.108, -5.766], [-1.916, -4.089, -5.773], [-7.693, -5.454, -5.787], [-3.832, -5.446, -5.773], [-3.852, 0.017, -5.754], [0.002, 0.016, -5.753], [-7.693, -6.8, -3.846], [-3.846, -6.8, -3.846], [-3.846, -1.36, -3.846], [-7.693, -1.36, -3.846], [-5.77, -2.72, -3.846], [-1.923, -2.72, -3.846], [-5.77, -8.159, -3.846], [-9.616, -8.159, -3.846], [-5.77, -4.08, -1.923], [-1.923, -4.08, -1.923], [-5.77, -9.519, -1.923], [-9.616, -9.519, -1.923], [-3.846, 0.0, -1.923], [0.0, 0.0, -1.923], [-3.846, -5.44, -1.923], [-7.693, -5.44, -1.923], [-3.846, -1.36, 0.0], [-7.693, -1.36, 0.0], [-3.846, -6.8, 0.0], [-7.693, -6.8, 0.0], [-5.77, -8.159, 0.0], [-9.616, -8.159, 0.0], [-1.923, -2.72, 0.0], [-5.77, -2.72, 0.0], [-5.77, -9.519, 1.923], [-9.616, -9.519, 1.923], [-1.923, -4.08, 1.923], [-5.77, -4.08, 1.923], [-3.846, -5.44, 1.923], [-7.693, -5.44, 1.923], [0.0, 0.0, 1.923], [-3.846, 0.0, 1.923], [-3.846, -6.8, 3.846], [-7.693, -6.8, 3.846], [-7.693, -1.36, 3.846], [-3.846, -1.36, 3.846], [-1.923, -2.72, 3.846], [-5.77, -2.72, 3.846], [-9.616, -8.159, 3.846], [-5.77, -8.159, 3.846], [-1.919, -4.139, 5.733], [-5.768, -4.079, 5.753], [-9.631, -9.495, 5.774], [-5.793, -9.506, 5.803], [-0.025, 0.001, 5.85], [-3.862, 0.006, 5.792], [-7.657, -5.452, 5.753], [-3.864, -5.441, 5.755], [-9.589, -8.059, 7.648], [-2.022, -2.811, 7.636], [-3.865, -1.385, 7.699], [-5.771, -2.759, 7.688], [-3.878, -6.745, 7.708], [-7.763, -1.511, 7.755], [-7.642, -6.712, 7.745], [-5.737, -8.206, 7.802], [-3.954, -10.088, 8.604], [-9.352, -9.552, 9.432], [-7.73, -5.234, 9.626], [-2.065, -4.02, 9.677], [-4.089, -5.686, 9.805], [-3.968, -0.39, 9.824], [-5.851, -3.741, 9.832], [-5.433, -8.988, 10.18], [-7.827, -1.145, 10.203], [-7.164, -7.338, 10.592], [-11.03, -9.947, 11.35], [-5.649, -1.574, 11.306], [-9.666, -5.993, 11.314], [-2.103, -0.129, 11.408], [-9.198, -8.339, 11.404], [-1.566, -2.592, 11.599], [-4.601, -7.178, 11.614], [-3.875, -3.843, 11.603], [-6.966, -3.043, 12.663], [-7.778, -6.474, 12.718], [-9.078, -10.552, 12.815], [-3.579, -1.704, 12.916], [-7.336, -8.857, 13.062], [-4.899, -9.342, 13.171], [-6.009, -5.066, 13.328], [-3.569, -5.702, 13.309], [-8.996, -4.293, 13.669], [-7.576, -0.726, 13.737], [-10.188, -8.093, 13.751], [-2.559, -0.142, 14.391], [-5.144, -7.347, 14.51], [-3.866, -3.512, 14.531], [-7.805, -6.688, 15.03], [-6.565, -3.01, 15.06], [-9.075, -10.315, 15.093], [-1.614, -2.298, 15.58], [-2.886, -5.924, 15.596], [-4.199, -9.588, 15.61], [-5.631, -5.199, 16.2], [-6.904, -8.87, 16.185], [-4.376, -1.594, 16.236], [-8.37, -4.531, 16.669], [-9.63, -8.162, 16.681], [-7.091, -0.901, 16.712], [-3.369, -3.819, 17.239], [-4.623, -7.438, 17.246], [-2.09, -0.221, 17.259], [-6.115, -3.131, 17.841], [-7.357, -6.771, 17.781], [-8.633, -10.379, 17.852], [-2.375, -6.052, 18.301], [-3.671, -9.668, 18.342], [-1.08, -2.456, 18.333], [-5.133, -5.332, 18.952], [-6.392, -8.967, 18.93], [-3.859, -1.742, 18.964], [-7.857, -4.7, 19.486], [-9.141, -8.242, 19.446], [-6.592, -1.048, 19.52], [-2.877, -4.042, 19.961], [-4.17, -7.535, 19.999], [-1.483, -0.233, 20.017], [-6.922, -6.961, 20.576], [-8.046, -10.417, 20.576], [-5.594, -3.306, 20.601], [-9.577, -6.206, 21.213], [-10.737, -9.715, 21.091], [-8.356, -2.613, 21.076]]}}, {"contact_face": "(112)", "contact_strains_percent": [5.3, -1.4], "area_angstrom2": 83.7, "formula": "Nb17Pd58Si112", "electron_barrier_eV": 0.55, "hole_barrier_eV": 0.57, "interface_energy_J_per_m2": 0.03, "rough_electron_barriers_at_the_semiconductors_upper_and_lower_faces_from_the_field_in_its_middle_eV": [0.47, 0.63], "k_mesh": [6, 2, 1], "largest_force_eV_per_angstrom": 0.089, "relaxation_settled": true, "thickest_mixed_layer_angstrom": 3.5, "contact_atoms": 75, "contact_atoms_over_3.6_angstrom_from_the_semiconductors": 33, "structure_from_the_learned_potential": {"lattice_angstrom": [[0.0, 5.44, 0.0], [-15.386, 0.0, 0.0], [1.818, 0.41, 39.944]], "species": ["Pd", "Nb", "Nb", "Pd", "Pd", "Pd", "Pd", "Pd", "Pd", "Pd", "Nb", "Pd", "Si", "Si", "Si", "Si", "Si", "Pd", "Pd", "Nb", "Nb", "Pd", "Pd", "Pd", "Pd", "Si", "Si", "Pd", "Pd", "Pd", "Si", "Si", "Pd", "Si", "Si", "Si", "Pd", "Si", "Si", "Si", "Si", "Si", "Si", "Si", "Si", "Si", "Si", "Si", "Si", "Si", "Si", "Si", "Si", "Si", "Si", "Si", "Si", "Si", "Si", "Si", "Si", "Si", "Si", "Si", "Si", "Si", "Si", "Si", "Si", "Si", "Si", "Si", "Si", "Si", "Si", "Si", "Si", "Si", "Si", "Si", "Si", "Si", "Si", "Si", "Si", "Si", "Si", "Si", "Si", "Si", "Si", "Si", "Si", "Si", "Si", "Si", "Si", "Si", "Si", "Si", "Si", "Si", "Si", "Si", "Si", "Si", "Si", "Si", "Si", "Si", "Si", "Si", "Si", "Si", "Si", "Si", "Si", "Si", "Si", "Si", "Si", "Si", "Si", "Si", "Si", "Si", "Si", "Si", "Si", "Pd", "Pd", "Si", "Si", "Si", "Si", "Si", "Pd", "Si", "Si", "Pd", "Pd", "Pd", "Pd", "Pd", "Pd", "Nb", "Pd", "Nb", "Pd", "Nb", "Si", "Pd", "Pd", "Pd", "Pd", "Pd", "Pd", "Pd", "Pd", "Nb", "Nb", "Pd", "Nb", "Nb", "Nb", "Nb", "Pd", "Pd", "Pd", "Pd", "Pd", "Pd", "Pd", "Pd", "Pd", "Nb", "Nb", "Nb", "Pd", "Pd", "Pd", "Pd", "Pd", "Pd", "Pd", "Pd", "Pd"], "cartesian_positions_angstrom": [[-9.851, 1.53, -15.51], [-2.161, 0.19, -15.327], [-12.354, 0.438, -15.4], [-2.214, 2.771, -15.404], [-9.914, 4.298, -15.371], [-4.68, 1.466, -15.352], [-7.447, 2.878, -15.316], [-4.776, 4.13, -15.364], [-15.0, 1.451, -15.316], [-12.57, 3.185, -15.251], [-7.127, 0.164, -15.004], [-15.154, 4.15, -15.255], [-11.07, 2.079, -13.551], [-13.698, 4.781, -13.487], [-8.658, 3.955, -13.405], [-4.964, 5.427, -13.319], [-0.908, 2.51, -13.275], [-2.954, 4.124, -13.263], [-8.773, 1.44, -13.05], [-5.931, 2.412, -13.005], [-13.628, 2.026, -12.962], [-11.276, 4.402, -12.837], [-0.587, 0.095, -12.911], [-3.126, 1.468, -12.32], [-6.943, 4.994, -11.899], [-4.297, 3.598, -11.368], [-15.042, 3.244, -11.194], [-11.432, 1.512, -11.183], [-9.319, 3.396, -11.087], [-13.476, 5.044, -11.101], [-7.72, 1.6, -10.91], [-5.168, 1.061, -10.834], [-1.903, 3.65, -10.782], [-10.999, 4.839, -10.087], [-13.578, 1.744, -10.034], [-1.866, 1.455, -9.787], [-6.18, 3.049, -9.955], [-0.112, 5.29, -9.746], [-8.293, 5.003, -9.692], [-3.582, 5.239, -9.642], [-9.715, 1.502, -9.498], [-1.909, 2.69, -7.706], [-11.508, 4.077, -7.827], [-13.46, 2.738, -7.838], [-5.752, 2.794, -7.63], [-15.389, 4.091, -7.7], [-7.713, 4.074, -7.612], [-9.633, 2.697, -7.521], [-3.817, 4.092, -7.596], [-13.456, 1.389, -5.847], [-9.654, 1.305, -5.689], [-5.762, 1.354, -5.784], [-1.894, 1.361, -5.758], [-11.574, -0.03, -5.837], [-7.7, 0.032, -5.736], [-3.817, 0.032, -5.724], [0.022, 0.004, -5.775], [-11.539, 4.08, -3.846], [-7.693, 4.08, -3.846], [-3.846, 4.08, -3.846], [0.0, 4.08, -3.846], [-9.616, 2.72, -3.846], [-5.77, 2.72, -3.846], [-1.923, 2.72, -3.846], [-13.462, 2.72, -3.846], [-9.616, 1.36, -1.923], [-5.77, 1.36, -1.923], [-1.923, 1.36, -1.923], [-13.462, 1.36, -1.923], [-7.693, 0.0, -1.923], [-3.846, 0.0, -1.923], [0.0, 0.0, -1.923], [-11.539, 0.0, -1.923], [-7.693, 4.08, 0.0], [-3.846, 4.08, 0.0], [0.0, 4.08, 0.0], [-11.539, 4.08, 0.0], [-5.77, 2.72, 0.0], [-1.923, 2.72, 0.0], [-13.462, 2.72, 0.0], [-9.616, 2.72, 0.0], [-5.77, 1.36, 1.923], [-1.923, 1.36, 1.923], [-13.462, 1.36, 1.923], [-9.616, 1.36, 1.923], [-3.846, 0.0, 1.923], [0.0, 0.0, 1.923], [-11.539, 0.0, 1.923], [-7.693, 0.0, 1.923], [-3.846, 4.08, 3.846], [0.0, 4.08, 3.846], [-11.539, 4.08, 3.846], [-7.693, 4.08, 3.846], [-1.923, 2.72, 3.846], [-13.462, 2.72, 3.846], [-9.616, 2.72, 3.846], [-5.77, 2.72, 3.846], [-1.927, 1.36, 5.772], [-13.47, 1.358, 5.772], [-9.616, 1.358, 5.772], [-5.77, 1.355, 5.77], [-0.008, -0.002, 5.778], [-11.543, 0.002, 5.765], [-7.694, -0.002, 5.772], [-3.85, -0.006, 5.774], [-11.548, 4.073, 7.677], [-7.687, 4.065, 7.689], [-13.48, 2.731, 7.689], [-3.855, 4.068, 7.694], [-1.932, 2.713, 7.7], [-9.615, 2.719, 7.695], [-0.015, 4.088, 7.714], [-5.773, 2.699, 7.702], [-11.551, 0.042, 9.558], [-9.608, 1.319, 9.595], [-13.482, 1.374, 9.61], [-1.953, 1.34, 9.616], [-7.687, 5.41, 9.62], [-3.864, 5.406, 9.629], [-5.767, 1.336, 9.631], [-0.019, 0.02, 9.647], [-11.506, 4.132, 11.452], [-1.961, 2.741, 11.497], [-9.663, 2.65, 11.516], [-13.435, 2.731, 11.552], [-7.679, 4.031, 11.555], [-5.718, 2.682, 11.569], [-0.023, 4.108, 11.582], [-3.849, 4.165, 11.626], [-13.407, 4.696, 13.21], [-7.968, 2.146, 13.295], [-5.524, 1.381, 13.557], [-2.008, 1.719, 13.593], [-10.918, 4.918, 13.601], [-7.655, 5.115, 13.625], [-13.162, 1.677, 13.634], [-3.62, 5.336, 13.684], [-10.455, 1.834, 13.672], [-0.602, 5.007, 13.731], [-11.832, 3.282, 15.193], [-1.792, 3.462, 15.29], [-6.467, 3.474, 15.331], [-9.29, 4.678, 15.448], [-4.148, 1.926, 15.547], [-14.566, 1.968, 15.58], [-11.981, 0.588, 15.686], [-14.56, 4.707, 15.682], [-6.766, 0.725, 15.722], [-9.299, 1.954, 15.718], [-1.605, 0.686, 15.846], [-4.157, 4.532, 15.878], [-5.09, 0.508, 17.82], [-7.755, 4.638, 17.815], [-2.633, 4.634, 17.87], [-12.875, 1.955, 17.827], [-12.872, 4.637, 17.834], [-10.272, 0.526, 17.839], [-2.645, 1.952, 17.914], [-7.746, 1.94, 17.92], [-10.373, 3.294, 17.795], [-0.109, 3.336, 17.83], [-15.359, 0.623, 17.929], [-5.258, 3.19, 17.883], [-8.667, 0.579, 20.138], [-13.782, 0.551, 20.138], [-3.568, 0.59, 20.186], [-13.852, 3.283, 20.084], [-3.618, 3.31, 20.143], [-8.736, 3.334, 20.068], [-11.293, 4.644, 20.098], [-1.012, 4.646, 20.097], [-6.132, 4.649, 20.078], [-11.278, 1.932, 20.075], [-1.025, 1.936, 20.119], [-6.123, 1.924, 20.124], [-7.131, 3.346, 22.269], [-12.243, 3.276, 22.37], [-1.973, 3.242, 22.304], [-12.253, 0.53, 22.412], [-1.969, 0.518, 22.382], [-7.088, 0.572, 22.346], [-9.692, 2.014, 22.296], [-14.763, 1.898, 22.328], [-4.555, 1.926, 22.428], [-9.692, 4.721, 22.332], [-14.809, 4.64, 22.358], [-4.576, 4.66, 22.397]]}, "structure_relaxed_in_r2scan": {"lattice_angstrom": [[0.0, 5.44, 0.0], [-15.386, 0.0, 0.0], [1.833, 0.385, 39.944]], "species": ["Pd", "Nb", "Nb", "Pd", "Pd", "Pd", "Pd", "Pd", "Pd", "Pd", "Nb", "Pd", "Si", "Si", "Si", "Si", "Si", "Pd", "Pd", "Nb", "Nb", "Pd", "Pd", "Pd", "Pd", "Si", "Si", "Pd", "Pd", "Pd", "Si", "Si", "Pd", "Si", "Si", "Si", "Pd", "Si", "Si", "Si", "Si", "Si", "Si", "Si", "Si", "Si", "Si", "Si", "Si", "Si", "Si", "Si", "Si", "Si", "Si", "Si", "Si", "Si", "Si", "Si", "Si", "Si", "Si", "Si", "Si", "Si", "Si", "Si", "Si", "Si", "Si", "Si", "Si", "Si", "Si", "Si", "Si", "Si", "Si", "Si", "Si", "Si", "Si", "Si", "Si", "Si", "Si", "Si", "Si", "Si", "Si", "Si", "Si", "Si", "Si", "Si", "Si", "Si", "Si", "Si", "Si", "Si", "Si", "Si", "Si", "Si", "Si", "Si", "Si", "Si", "Si", "Si", "Si", "Si", "Si", "Si", "Si", "Si", "Si", "Si", "Si", "Si", "Si", "Si", "Si", "Si", "Si", "Si", "Si", "Pd", "Pd", "Si", "Si", "Si", "Si", "Si", "Pd", "Si", "Si", "Pd", "Pd", "Pd", "Pd", "Pd", "Pd", "Nb", "Pd", "Nb", "Pd", "Nb", "Si", "Pd", "Pd", "Pd", "Pd", "Pd", "Pd", "Pd", "Pd", "Nb", "Nb", "Pd", "Nb", "Nb", "Nb", "Nb", "Pd", "Pd", "Pd", "Pd", "Pd", "Pd", "Pd", "Pd", "Pd", "Nb", "Nb", "Nb", "Pd", "Pd", "Pd", "Pd", "Pd", "Pd", "Pd", "Pd", "Pd"], "cartesian_positions_angstrom": [[-9.891, 1.51, -15.493], [-2.156, 0.184, -15.35], [-12.384, 0.372, -15.435], [-2.194, 2.82, -15.428], [-9.883, 4.271, -15.374], [-4.66, 1.464, -15.374], [-7.433, 2.855, -15.334], [-4.764, 4.129, -15.367], [-15.013, 1.504, -15.326], [-12.519, 3.124, -15.219], [-7.135, 0.16, -15.062], [-15.072, 4.209, -15.31], [-11.051, 2.083, -13.518], [-13.653, 4.717, -13.46], [-8.601, 3.996, -13.428], [-4.926, 5.472, -13.353], [-0.937, 2.412, -13.316], [-2.964, 4.102, -13.255], [-8.695, 1.501, -13.104], [-5.824, 2.429, -12.994], [-13.648, 1.982, -12.917], [-11.265, 4.411, -12.84], [-0.561, 0.027, -12.947], [-3.0, 1.426, -12.169], [-6.925, 5.032, -11.892], [-4.211, 3.524, -11.333], [-15.047, 3.314, -11.273], [-11.403, 1.521, -11.168], [-9.32, 3.391, -11.101], [-13.433, 5.052, -11.072], [-7.711, 1.61, -10.946], [-5.163, 1.045, -10.809], [-1.877, 3.676, -10.744], [-10.999, 4.846, -10.082], [-13.606, 1.767, -10.082], [-1.858, 1.412, -9.757], [-6.152, 3.048, -9.983], [-0.063, 5.294, -9.689], [-8.295, 4.984, -9.692], [-3.604, 5.225, -9.604], [-9.688, 1.486, -9.484], [-1.927, 2.679, -7.706], [-11.515, 4.089, -7.829], [-13.474, 2.734, -7.855], [-5.798, 2.758, -7.649], [-15.411, 4.082, -7.675], [-7.726, 4.077, -7.593], [-9.64, 2.706, -7.521], [-3.861, 4.06, -7.579], [-13.462, 1.388, -5.853], [-9.666, 1.309, -5.689], [-5.778, 1.354, -5.781], [-1.912, 1.357, -5.758], [-11.582, -0.034, -5.834], [-7.712, 0.037, -5.729], [-3.836, 0.024, -5.725], [0.014, 0.005, -5.766], [-11.539, 4.08, -3.846], [-7.693, 4.08, -3.846], [-3.846, 4.08, -3.846], [0.0, 4.08, -3.846], [-9.616, 2.72, -3.846], [-5.77, 2.72, -3.846], [-1.923, 2.72, -3.846], [-13.462, 2.72, -3.846], [-9.616, 1.36, -1.923], [-5.77, 1.36, -1.923], [-1.923, 1.36, -1.923], [-13.462, 1.36, -1.923], [-7.693, 0.0, -1.923], [-3.846, 0.0, -1.923], [0.0, 0.0, -1.923], [-11.539, 0.0, -1.923], [-7.693, 4.08, 0.0], [-3.846, 4.08, 0.0], [0.0, 4.08, 0.0], [-11.539, 4.08, 0.0], [-5.77, 2.72, 0.0], [-1.923, 2.72, 0.0], [-13.462, 2.72, 0.0], [-9.616, 2.72, 0.0], [-5.77, 1.36, 1.923], [-1.923, 1.36, 1.923], [-13.462, 1.36, 1.923], [-9.616, 1.36, 1.923], [-3.846, 0.0, 1.923], [0.0, 0.0, 1.923], [-11.539, 0.0, 1.923], [-7.693, 0.0, 1.923], [-3.846, 4.08, 3.846], [0.0, 4.08, 3.846], [-11.539, 4.08, 3.846], [-7.693, 4.08, 3.846], [-1.923, 2.72, 3.846], [-13.462, 2.72, 3.846], [-9.616, 2.72, 3.846], [-5.77, 2.72, 3.846], [-1.926, 1.364, 5.77], [-13.468, 1.361, 5.772], [-9.618, 1.365, 5.779], [-5.77, 1.359, 5.772], [-0.006, 0.003, 5.776], [-11.542, 0.004, 5.768], [-7.693, 0.003, 5.77], [-3.85, -0.003, 5.771], [-11.552, 4.082, 7.688], [-7.684, 4.074, 7.688], [-13.48, 2.735, 7.689], [-3.858, 4.076, 7.692], [-1.928, 2.73, 7.691], [-9.613, 2.733, 7.706], [-0.01, 4.097, 7.712], [-5.774, 2.702, 7.709], [-11.552, 0.054, 9.571], [-9.606, 1.331, 9.602], [-13.488, 1.396, 9.621], [-1.949, 1.361, 9.598], [-7.688, 5.418, 9.616], [-3.852, 5.422, 9.617], [-5.763, 1.348, 9.648], [-0.02, 0.031, 9.643], [-11.485, 4.139, 11.457], [-1.969, 2.746, 11.494], [-9.672, 2.648, 11.531], [-13.434, 2.766, 11.552], [-7.672, 4.051, 11.547], [-5.683, 2.753, 11.545], [-0.041, 4.123, 11.579], [-3.825, 4.218, 11.616], [-13.436, 4.785, 13.169], [-8.002, 2.2, 13.304], [-5.546, 1.558, 13.58], [-2.065, 1.67, 13.565], [-10.944, 4.95, 13.608], [-7.616, 5.16, 13.6], [-13.204, 1.751, 13.649], [-3.771, 5.36, 13.707], [-10.458, 1.851, 13.707], [-0.6, 4.969, 13.75], [-11.844, 3.286, 15.19], [-1.813, 3.443, 15.251], [-6.402, 3.565, 15.295], [-9.247, 4.649, 15.386], [-4.144, 1.965, 15.57], [-14.573, 1.924, 15.593], [-12.013, 0.582, 15.671], [-14.571, 4.654, 15.673], [-6.795, 0.8, 15.715], [-9.325, 1.927, 15.749], [-1.615, 0.682, 15.825], [-4.101, 4.528, 15.921], [-5.061, 0.449, 17.82], [-7.733, 4.626, 17.787], [-2.594, 4.585, 17.864], [-12.872, 1.932, 17.834], [-12.838, 4.616, 17.814], [-10.254, 0.474, 17.852], [-2.617, 1.902, 17.912], [-7.746, 1.92, 17.93], [-10.351, 3.275, 17.848], [-0.074, 3.282, 17.869], [-15.352, 0.562, 17.938], [-5.287, 3.15, 17.923], [-8.674, 0.558, 20.126], [-13.788, 0.56, 20.118], [-3.57, 0.55, 20.178], [-13.854, 3.284, 20.08], [-3.605, 3.279, 20.129], [-8.733, 3.329, 20.055], [-11.291, 4.625, 20.105], [-1.016, 4.62, 20.1], [-6.135, 4.612, 20.086], [-11.272, 1.915, 20.071], [-1.021, 1.914, 20.12], [-6.114, 1.887, 20.128], [-7.09, 3.296, 22.3], [-12.191, 3.271, 22.37], [-1.947, 3.237, 22.313], [-12.271, 0.54, 22.363], [-1.98, 0.499, 22.35], [-7.103, 0.531, 22.341], [-9.668, 1.976, 22.28], [-14.767, 1.892, 22.319], [-4.53, 1.895, 22.406], [-9.677, 4.682, 22.336], [-14.795, 4.636, 22.344], [-4.562, 4.627, 22.388]]}}], "notes_on_the_results": {"notes": ["in all of its cells the two crystals have mixed, so the interface isn't abrupt: the barrier there is that of the mixed layer found, and not of the contact's own crystal and face, and the interface energy includes the heat of that reaction, as far as this thin cell and short search let it go", "the search could add or remove atoms at the chemical potentials given, as if from a reservoir, and the interface energy includes what that gained; had the two crystals been their only source, with pure elements left over, the same cells would give 0.12 J/m², or less if those elements reacted in turn"]}, "run_times": ["structure search with the learned potential PET-MAD, 4 runs (93 to 187 atoms): 511 to 694 s each on 16 vCPUs (AMD EPYC, Intel Xeon).", "r²SCAN relaxation in our DFT code, 3 runs (93 to 187 atoms): 164 to 709 s each on 16 vCPUs (AMD EPYC, Intel Xeon).", "r²SCAN single point in our DFT code (93 atoms): 374 s on 16 vCPUs (Intel Xeon).", "r²SCAN single point in our DFT code, 2 runs (181 to 187 atoms): 331 to 664 s each on 16 vCPUs (AMD EPYC, Intel Xeon)."]}